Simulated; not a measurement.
{"formula": "HfTi3Bi", "space_group": "C2/m", "property": "Bader charges", "method": {"name": "r²SCAN, with Bader's analysis of the density", "program": "our DFT code", "known_error": "In our tests on over 100 crystals, our DFT code's and VASP's mean charges of an element differed by 0.01 e in the median, and by about 0.3 e at most, in perchlorates, where our DFT code's match a calculation with all the electrons."}, "notes": ["Sites are numbered by element in the order of the structure's list, and are given only where an element's atoms differ by 0.05 e or more.", "A Bader charge is not an oxidation state: in a salt it's usually smaller, and in an alloy it also counts how the atoms share the space.", "Our own script averages the atoms' charges, and gives any maximum of the density on a bond between two like atoms of a non-metal or metalloid to those atoms.", "Electrons between the atoms, as in an electride, count as an atom's unless the density has a maximum there.", "The values leave out spin–orbit coupling."], "caution": "The crystal's structure or ground state is in some doubt; see the notes after the results.", "structure": {"cell": {"a": 15.682, "b": 3.688, "c": 7.087, "beta": 99.5}, "sites": [["Hf", "4i", 0.102, 0, 0.044], ["Ti", "4i", 0.0896, 0, 0.5125], ["Ti", "4i", 0.3054, 0, 0.6372], ["Ti", "4i", 0.4898, 0, 0.7501], ["Bi", "4i", 0.3106, 0, 0.2169]], "relaxed_in": "r²SCAN", "starting_structure": "a calculated one from the Alexandria database"}, "values": {"mean_charges_e": {"Hf": 0.29, "Ti": 0.37, "Bi": -1.39}, "charges_of_unlike_sites_e": {"Ti1": 0.23, "Ti2": 0.54, "Ti3": 0.33}, "mean_basin_volumes_Å3": {"Hf": 21.8, "Ti": 16.0, "Bi": 31.4}}, "ground_state": {"method": "r²SCAN", "program": "our DFT code", "energy_above_hull_meV_per_atom": 6, "magnetic_order": "antiferromagnetic"}, "notes_on_the_results": {"notes": ["The remaining notes are on the crystal's structure and ground state.", "Only some starts reach its moments, and DFT often gives such a metal moments that the real one lacks, so this one's may not be real."]}, "run_times": {"this_property": ["Our DFT code, r²SCAN single point with Bader charges (20 atoms, 245 k-points, spin-polarised): 3.8 min on 16 vCPUs (AMD EPYC)."]}}